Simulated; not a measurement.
{"formula": "Na3MoO4Cl", "space_group": "P4/nmm", "property": "relaxed structure and ground state", "method": {"name": "B3LYP", "program": "dft", "in_general": "The crystal is relaxed with density functional theory in a plane-wave PAW code, using B3LYP, a hybrid functional that was fitted to molecules, with a fifth of exact exchange, with spin. DFT starts from a learned potential's guess (PET-MAD or PET-OMat) where that lies near the starting structure, and from the starting structure too where the guess goes far. A few collinear magnetic orders are tried wherever a moment survives, and the relaxation keeps the starting symmetry unless such an order lowers it. All this is at 0 K, for perfectly ordered crystals, without zero-point energy, spin–orbit coupling, a Hubbard U or long-range dispersion forces. Here r²SCAN relaxes each crystal first and searches its magnetic orders. B3LYP then relaxes it again on a coarser k-mesh, and its energy is corrected to the usual mesh by the change that r²SCAN shows between the two. In HSE06, where we tested it, that leaves an error of about 2 meV per atom in an insulator, and up to 20 in a metal. Where both functionals give a crystal no moments and a gap of over 0.15 eV, and r²SCAN shows that the coarser mesh displaces its structure, that is corrected in the same way."}, "structure": {"origin_choice": 2, "cell": {"a": 7.544, "c": 5.389}, "sites": [["Na", "2c", 0.25, 0.25, 0.3616], ["Na", "4d", 0, 0, 0], ["Mo", "2b", 0.75, 0.25, 0.5], ["O", "8i", 0.25, 0.5621, 0.303], ["Cl", "2c", 0.25, 0.25, 0.8462]], "relaxed_in": "B3LYP", "starting_structure": "a measured one from the Crystallography Open Database", "before_relaxation": {"space_group": "P4/nmm", "origin_choice": 2, "cell": {"a": 7.494, "c": 5.341}, "sites": [["Na", "2c", 0.25, 0.25, 0.3642], ["Na", "4d", 0, 0, 0], ["Mo", "2b", 0.75, 0.25, 0.5], ["O", "8i", 0.25, 0.5616, 0.3025], ["Cl", "2c", 0.25, 0.25, 0.8478]]}}, "values": {"volume_Å3_per_atom": 17.04, "density_g_per_cm3": 2.86, "formation_energy_eV_per_atom": -2.232, "band_gap_eV": 6.23, "least_direct_gap_eV": 6.24, "magnetic_order": "none"}, "measured": ["Measured at an unlisted temperature: a = 7.494 Å and c = 5.341 Å (Han et al., Journal of Solid State Chemistry, 2016; COD 1561543). The relaxed volume is 2.2% larger. In the measured cell, the relaxed fractional coordinates put every atom within 0.02 Å of its measured place."], "notes_on_the_results": {"notes": ["Relaxed Na₃MoO₄Cl: space group P4/nmm, 18 atoms in the primitive cell, 17.04 Å³ per atom, 2.86 g/cm³", "Neighbours: Na1 has 4 O at 2.38 Å and 2 Cl at 2.61 and 2.78 Å [NaO₄Cl₂ octahedron, angles 82 to 98°]. Na2 has 4 O at 2.54 Å and 2 Cl at 2.79 Å [NaO₄Cl₂ octahedron, angles 79 to 101°]. Mo has 4 O at 1.77 Å [MoO₄ tetrahedron]. O has 1 Mo at 1.77 Å and 3 Na (1 at 2.38 and 2 at 2.54 Å). Cl has 6 Na (1 at 2.61, 1 at 2.78 and 4 at 2.79 Å). The shortest Na–Na distance is 3.30 Å and Na–Mo 3.79 Å.", "Formation energy: −2.232 eV per atom, from bcc Na (space group Im-3m), bcc Mo (space group Im-3m), O₂ molecules and Cl₂ molecules.", "Magnetism: no moments.", "r²SCAN had relaxed the crystal to 16.38 Å³ per atom.", "Band gap (B3LYP): 6.23 eV, indirect, from R to Γ. The least direct gap is 6.24 eV, at Γ. On this structure r²SCAN's gap is 4.83 eV, from A to Γ, and its least direct gap is 4.85 eV."]}, "run_times": {"this_calculation": ["r²SCAN single point, 4 runs (18 atoms): from 5 s (3×3×3 k-mesh) to 10 s (175 k-points) on 4 vCPUs (AMD EPYC), summing to 34 s.", "r²SCAN relaxation (18 atoms, 45 k-points, 4 steps): 8 s on 4 vCPUs (AMD EPYC).", "B3LYP relaxation (18 atoms, 3×3×3 k-mesh, 6 steps): 1.9 min on 16 vCPUs (Intel Xeon).", "r²SCAN single point with band energies (18 atoms, 45 k-points, bands at 39 k-points): 8 s on 16 vCPUs (Intel Xeon).", "r²SCAN single point with band energies (18 atoms, 45 k-points, bands at 23 k-points): 9 s on 4 vCPUs (AMD EPYC).", "B3LYP single point with band energies (18 atoms, 16 k-points, bands at 1 k-point): 20 s on 16 vCPUs (Intel Xeon).", "Together these used 41 vCPU-minutes."]}}